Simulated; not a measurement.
{"formula": "Ag3AsO4", "space_group": "P-43n", "property": "piezoelectric response", "method": {"name": "r²SCAN, from the Berry phases and stresses of strained cells, the Born charges and the vibrations at Γ, at 0 K", "program": "dft", "known_error": "In our tests of r²SCAN on three crystals like wurtzite, d₃₃ was 2 to 20% from the measured one, and a soft crystal's coefficients, or those whose electrons' and atoms' parts largely cancel, can be much further off."}, "notes": ["The remaining notes are on the crystal's structure and ground state.", "A real form can lie above another if it is made at high pressure or temperature. DFT can also misrank two forms, as r²SCAN puts rutile above anatase, and hcp Co above bcc.", "r²SCAN puts Cu's and Ag's filled d levels too high, so such a compound's gap is typically 0.8 to 1.5 eV too narrow, and can close."], "caution": "The crystal's structure or ground state is in some doubt; see the notes after the results.", "structure": {"cell": {"a": 6.139}, "sites": [["Ag", "6c", 0.25, 0.5, 0], ["As", "2a", 0, 0, 0], ["O", "8e", 0.1601, 0.1601, 0.1601]], "relaxed_in": "r²SCAN", "starting_structure": "a calculated one from the Materials Project"}, "values": {"largest_longitudinal_e_C_per_m2": null, "largest_longitudinal_d_pC_per_N": null, "largest_shear_d_pC_per_N": null, "size_of_hydrostatic_d_pC_per_N": null, "largest_longitudinal_g_mV_m_per_N": null, "largest_thickness_coupling_k2_percent": null, "largest_shear_thickness_coupling_k2_percent": null, "largest_clamped_film_e31f_C_per_m2": null, "largest_harvesting_figure_GPa": null, "e_C_per_m2": null, "d_pC_per_N": null}, "ground_state": {"method": "r²SCAN", "program": "dft", "energy_above_hull_meV_per_atom": 9, "magnetic_order": "none"}, "notes_on_the_results": {"notes": ["No reliable coefficients were found. A vibration at Γ is imaginary, at 29i cm⁻¹, so in r²SCAN the crystal would distort, unless zero-point motion or heat holds it. The response to a strain is given only at a minimum. That vibration's kinetic energy is 86% Ag. Moving the atoms along the vibration at 29i cm⁻¹ would lower the space group to R3c or Ccc2, or further, depending on how its components are combined.", "Its numbers would have been too unsure to count in any case. In r²SCAN the gap is only 0.09 eV, which is too small for us to rely on the response to a field.", "The remaining notes are on the crystal's structure and ground state.", "The crystal lies 9 meV per atom above another structure of this formula, one built by analogy with a form of Ag₃VO₄, in space group C2/c."]}, "run_times": {"this_property": ["r²SCAN DFPT Γ-point phonons, permittivity and Born charges with their ground state (16 atoms, 256 k-points, 600-point k-mesh for the field's response in a reduced basis): 8.3 min on 16 vCPUs (AMD EPYC).", "r²SCAN DFPT Γ-point phonons with their ground state (16 atoms, 686 k-points): 12 min on 16 vCPUs (AMD EPYC).", "Together these used 5.5 vCPU-hours."]}}